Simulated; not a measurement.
{"formula": "NiCO3", "space_group": "Pna2_1", "property": "refractive index and optical absorption", "method": {"name": "r²SCAN+U by independent particles, moved to HSE06's gap, without excitons, local fields, phonons or spin–orbit coupling", "program": "dft", "known_error": "We have no test on magnets, and in our tests on 54 other crystals with direct gaps over 1.2 eV, it missed the refractive index measured below the gap by 3% on average."}, "notes": ["In a magnet one shift for all transitions is crude, and those within an ion's own shell, which colour many such crystals, are missing.", "The onsets share the error of HSE06's gap. In our tests on 44 magnetic insulators of 3d metals, HSE06 missed the measured gap, mostly an edge of absorption, by 0.7 eV on average, and was usually too wide.", "The remaining notes are on the crystal's structure and ground state.", "In our tests on oxides of divalent Mn or Ni, the gap in r²SCAN with a U was mostly too narrow, by up to 1.8 eV.", "r²SCAN+U can choose the wrong magnetic order, or give one to a crystal that really has none."], "caution": "Some of these results are doubtful; see the notes after them.", "values": {"refractive_index_at_long_wavelengths": 1.78, "electronic_permittivity": 3.15, "refractive_index_at_589_nm": 1.8, "refractive_index_at_589_nm_by_polarisation": {"along a": 1.75, "along b": 1.82, "along c": 1.84}, "birefringence_at_long_wavelengths": 0.092, "birefringence_at_589_nm": 0.098, "abbe_number": 41, "onset_of_direct_absorption_at_1_per_μm_eV": 5.03, "onset_above_band_gap_eV": 0.06, "onset_of_direct_absorption_at_10_per_μm_eV": 5.15, "direct_absorption_at_589_nm_per_μm": 0, "efficiency_of_an_ideal_solar_cell_0.5_μm_thick_by_direct_absorption_percent": 0.0}, "measured": ["Measured on NiCO3 (calcite type, R-3c): refractive index 1.721 (at 589 nm, along c).", "Measured on NiCO3 (R-3c): refractive index 1.913 (powder, at 589 nm, in the basal plane, grain immersion in white light).", "Measured on NiCO3 (R-3c): refractive index 1.696 (powder, at 589 nm, along c, grain immersion in white light).", "Measured on NiCO3 (R-3c): refractive index 1.721 (at 589 nm, along c, optical examination in visible light).", "Measured on NiCO3 (R-3c): refractive index 1.93 (at 589 nm, in the basal plane, optical examination in visible light)."], "structure": {"cell": {"a": 6.095, "b": 4.194, "c": 7.822}, "sites": [["Ni", "4a", 0.0494, 0.1728, 0], ["C", "4a", 0.1916, 0.5959, 0.1892], ["O", "4a", 0.0758, 0.6943, 0.0627], ["O", "4a", 0.2047, 0.7458, 0.3312], ["O", "4a", 0.2105, 0.8237, 0.6718]], "relaxed_in": "r²SCAN+U (U = 2.4 eV on Ni)", "starting_structure": "a calculated one from the Alexandria database"}, "ground_state": {"method": "r²SCAN+U", "program": "dft", "energy_above_hull_meV_per_atom": 125, "magnetic_order": "antiferromagnetic"}, "notes_on_the_results": {"notes": ["Every transition is moved up by 1.25 eV, which makes the least direct gap 4.97 eV, as in HSE06. That is also its band gap.", "The transition across r²SCAN+U's least direct gap is forbidden or nearly so: its Kane energy 2|p|²/m is under 0.01 eV. No transition at that point up to 3.0 eV higher has a mean Kane energy of 1 eV.", "The polarisations' onsets lie close together: their spread, from where one reaches 1 per μm to where all do, is 0.06 eV.", "Up to 12 eV, the mean ε₂, smoothed by 0.1 eV, has peaks of 1.7 at 5.6 eV and 3.4 at 8.4 eV.", "The order of its spins splits polarisations that the given structure makes alike, so the spread of the onsets is unsure, and the birefringence may owe something to that order.", "The remaining notes are on the crystal's structure and ground state.", "The crystal lies 125 meV per atom above another structure of this formula, a measured one (COD 9007712) in space group R-3c."]}, "run_times": {"this_property": ["HSE06 single point with band energies (40 atoms, 3×3×3 k-mesh, bands at 8 k-points, spin-polarised): 2.1 min on 32 vCPUs (Intel Xeon).", "r²SCAN+U single point with independent-particle optics (40 atoms, 96 k-points, 48-point k-mesh for the optics, 297 bands, k·p interpolation between the k-points, spin-polarised): 1.9 min on 16 vCPUs (AMD EPYC).", "r²SCAN+U single point with independent-particle optics (40 atoms, 96 k-points, 1 k-point for the optics, 101 empty bands, spin-polarised): 2.5 min on 16 vCPUs (Intel Xeon).", "Together these used 2.3 vCPU-hours."]}}